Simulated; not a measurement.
{"step": "Ru(C2H5)Cp(CO)2* → Ru(C2H4)Cp(CO)2* + H*", "covered_by": "H*, 20 in the cell, or 11.8 a nm²", "abbreviations": {"Cp": "cyclopentadienyl, C5H5"}, "face": "Ru(10-15)", "about": "Part of a network of reactions for the thermal atomic layer deposition of Ru on itself. The slab was cut from the crystal at rev-vdW-DF2's lattice (a = 2.711, c = 4.276 Å), and is 7.2 Å thick, with its lowest 50% of atoms held. It has narrow (0001) terraces, between steps of both close-packed sorts. In rev-vdW-DF2's tests of this slab with Cl, CO and an adatom, a finer k-mesh than the energies' moved an energy of adsorption by up to 0.01 eV (0.6%), a wider cell (where the site was the same) by 0.01 eV (0.6%), and more held layers by 0.13 eV (7.0%), where the percentages are of those energies' mean size.", "method": "Plane-wave PAW DFT in our DFT code. rev-vdW-DF2 made the structures and vibrations, from starts that learned potentials proposed, and r²SCAN+rVV10, optB88-vdW and RPBE are single points on those structures. optB88-vdW is close kin to rev-vdW-DF2, so their agreement shows little. RPBE has no dispersion, so it binds large fragments too weakly, to the slab and to each other. A star marks what is adsorbed. Energies are electronic, with no zero-point energy unless they say so. PET-MAD ran with D3 dispersion. The slab is Ru100, with its lowest 50 atoms held, in a cell of 1.69 nm² by 25 Å, with a dipole correction. Its k-mesh is 2×2 shifted for structures and 2×2 shifted for energies, which are extrapolated from a Gaussian smearing of 0.2 eV. Each energy had a search for lower electronic states. rev-vdW-DF2's also tested for a magnet, and the other methods have spin only where it found one. In a bond or a structure the slab's atoms are marked (s) and the layer's (l), and z is from the slab's highest atom under the layer alone. Atoms count as bonded within 1.22 times the sum of their covalent radii plus 0.1 Å, and hollows of different stacking aren't told apart. Wavenumbers are with the slab held still, so by the reduced mass the stretch of a bond to one of its atoms is too low, by up to about half where that atom is much the lighter. The layer is held still too, so the stretch of a heavy atom's bond to one of its light atoms can be several times too low. The layer's copies are spectators, and whatever the equation names is added to them. Every structure has that same count, which stay whole on the slab but are arranged anew, and its energy is taken against the layer alone, as its own search arranged it, which needn't be the lowest way. What is added can squeeze the spectators into the rest of a small cell, which can cost more than on a wide face at this coverage. Only a metal atom that is added, bare or in a complex, may bond to spectators, and not if one of its ligands is their like. Any other bond to one counts as another species, and so as another step. Whether such a layer would form, or last at a process's temperature, isn't tested here. Each reactant and product is at its lowest found, in a cell of its own with the whole layer. But Ru(C2H5)Cp(CO)2* was sought by landing the free molecule, so a lower form may lie behind a barrier. A path may pass through such a form, and the values still count from the given one.", "the_layer_alone_in_rev-vdW-DF2": {"copies_by_their_bonds": {"H to 3 Ru": 10, "H to 2 Ru": 10}}, "search": "The learned potential PET-MAD began 18 scans and 40 guesses with the bonds half made, tried tops in 112 further arrangements of the spectators, and refined the lowest. DFT tried 2 of its lowest paths, and a lower one may exist. Moves between sites, of the spectators too, are taken to be faster than the step.", "known_errors": ["Against 15 barriers of small molecules on Ru, Rh, Ir and NiAl, derived from measurements (three are those of functionals that match molecular beams, one of them RPBE), the mean absolute error was 0.41 eV (46% of the mean size) in rev-vdW-DF2, 0.50 (55%) in r²SCAN+rVV10, 0.35 (39%) in optB88-vdW and 0.16 (18%) in RPBE. On average rev-vdW-DF2 put the 7 from the gas 0.56 eV (77%) too low, the 5 splittings on the surface 0.29 eV (31%) too low and the 3 recombinations 0.28 eV (22%) too high. In rev-vdW-DF2, 29 differences between them of over 0.2 eV (0.87 on average) were 58% off, and 86% had the right sign. So rev-vdW-DF2 missed our pass mark (0.2 eV and 25%, with differences under 50% off and 85% right in sign). RPBE met it. Trends between faces are barely tested. No measured case had a halogen, a precursor or a large ligand, or was on Mo or a silicide.", "In all 26 whole reactions that were checked against tabulated enthalpies (of metal halides, carbonyls and RuO₄), all four methods put the way from the gaseous precursor to the film too far uphill, by a mean 1.6 to 1.9 eV a molecule (47% to 57% of the mean size). Their spread doesn't show this error, and how it's shared among the steps is unknown.", "That check is of clean faces. Among spectators only two values were checked, water's binding among O on Ru and CO's barrier to burning among O on Rh (with 0.44 of a layer, against the measured 0.5), and the mean absolute error was 0.18 eV (20% of the mean size) in rev-vdW-DF2, 0.33 (37%) in r²SCAN+rVV10, 0.18 (21%) in optB88-vdW and 0.27 (30%) in RPBE. These are too few for a pass.", "A lower arrangement may exist. A fragment that is no step's reactant has seldom had such a start.", "Of 161 random states and tops on covered faces, a search twice as long from another seed found one lower by over 0.1 eV for 29 (18%), by 1.12 eV at most, and only a higher one for 25. It found one for 1 of the 2 that had none.", "In 14 random cases with no spin in the narrower cells, VASP's r²SCAN+rVV10 gave the saddles' heights over their two ends within 0.008 eV of this program's on average (1.0% of their mean size), and 0.04 eV at worst."], "outcome": "The top is a saddle that was converged on DFT's forces, with a negative curvature along its mode. DFT relaxations from its two sides gave the structures before and after it. Those could stop at 0.05 eV/Å, so either may be a shelf and no true minimum.", "top_above_the_reactants_eV": {"covered": {"rev-vdW-DF2": 1.41, "r²SCAN+rVV10": 1.46, "optB88-vdW": 1.55, "RPBE": 1.59, "range": "0.18 eV, 12% of their mean size (0.14 eV without RPBE)"}}, "top_above_the_free_molecule_eV": {"covered": {"rev-vdW-DF2": -0.74, "r²SCAN+rVV10": -1.24, "optB88-vdW": -0.45, "RPBE": 2.17, "range": "3.41 eV, 297% of their mean size (0.79 eV without RPBE)", "signs": "differ, but only by RPBE's"}, "clean": {"rev-vdW-DF2": -2.29, "r²SCAN+rVV10": -2.82, "optB88-vdW": -2.09, "RPBE": 0.53}}, "rise_of_the_top_from_the_clean_face_eV": {"rev-vdW-DF2": 1.56, "r²SCAN+rVV10": 1.59, "optB88-vdW": 1.65, "RPBE": 1.64, "range": "0.09 eV, 6% of their mean size (0.09 eV without RPBE)", "signs": "agree"}, "entrance": "PET-MAD pressed the molecule through the layer onto the slab and lifted it off in several ways, and DFT relaxed only the highest point of the lowest one or two, with the height of its centre held and springs that keep its bonds from stretching far, which can raise it. A point whose layer then moved by over 0.8 Å is passed over, so the easiest way in may be lower. It lay 2.0 Å from the slab, and at -0.63 eV against the free molecule in rev-vdW-DF2. So no clear barrier over the gas was seen, but the potential may hide one further in. The layer moved by up to 0.6 Å in that relaxation, so a point further in may lie higher.", "rates": {"about": "By transition-state theory, at kT/h over the highest in free energy of the top and the two sides, with no tunnelling, diffusion or count of equivalent paths. Where two fragments meet, a constant is per site, and is to be multiplied by both coverages. The adsorbate's atoms vibrate harmonically on a rigid slab, with imaginary modes and those under 50 cm⁻¹ raised to that, which understates the entropy of what is loosely bound. They leave out the layer's own vibrations and the entropy of its arrangements. The products apart have no energy here, so no rise to them is counted.", "°C": [200, 300, 400], "forward": {"rev-vdW-DF2_zero_point_change_to_the_top_eV": -0.16, "rev-vdW-DF2_prefactor_over_the_top_at_300_°C_per_s": "1.4e+12", "log10_rate_constant_per_s": {"rev-vdW-DF2": [-1.3, 1.1, 2.8], "r²SCAN+rVV10": [-1.8, 0.7, 2.4], "optB88-vdW": [-2.7, -0.1, 1.8], "RPBE": [-3.1, -0.4, 1.5], "range": [1.8, 1.5, 1.3], "range_without_RPBE": [1.4, 1.2, 1.0]}}, "from_the_gas": {"about": "Of an ideal gas that is trapped at every collision, and then either leaves or takes this step, on 15 sites a nm². It assumes a free way to where the path begins, which may be a ready hole in the layer, so the real chance may be orders of magnitude lower.", "collisions_per_site_and_s_at_10_Pa": [5100.0, 4600.0, 4300.0], "log10_chance_per_collision_if_the_way_in_is_free": {"rev-vdW-DF2": [0.0, -0.1, -0.7], "r²SCAN+rVV10": [0.0, 0.0, 0.0], "optB88-vdW": [-1.1, -2.1, -2.8], "RPBE": [-29.0, -25.2, -22.4], "range": [29.0, 25.2, 22.4], "range_without_RPBE": [1.1, 2.1, 2.8]}}}, "in_rev-vdW-DF2": {"apart": {"Ru(C2H5)Cp(CO)2*": "Ru to 3 Ru; C to 1 Ru (×3); O to 1 Ru", "H*": "H to 2 Ru"}, "along_the_path": {"before": {"eV_against_the_top_on_the_structures_mesh": -0.99, "parting_C5–H7_Å": 1.12, "bonded": "Ru to 3 Ru; C to 1 Ru (×2); O to 1 Ru (×2)"}, "top": {"eV_against_the_top_on_the_structures_mesh": 0.0, "parting_C5–H7_Å": 1.88, "bonded": "Ru to 2 Ru; C to 1 Ru (×2); H to 2 Ru; O to 1 Ru (×2); C to 2 Ru"}, "after": {"eV_against_the_top_on_the_structures_mesh": 0.0, "parting_C5–H7_Å": 1.99, "bonded": "Ru to 2 Ru; C to 1 Ru (×2); H to 2 Ru; O to 1 Ru (×2); C to 2 Ru"}}, "at_the_top": {"bonds_to_the_slab_Å": {"Ru1–Ru(s)": [2.75, 2.85], "C5–Ru(s)": [2.31], "H7–Ru(s)": [1.76, 1.87], "C19–Ru(s)": [1.96], "O20–Ru(s)": [2.12], "C21–Ru(s)": [1.97, 2.47], "O22–Ru(s)": [2.23]}, "own_bonds_Å": {"Ru1–C2": 2.29, "C2–C5": 1.5, "Ru1–C9": 2.32, "Ru1–C11": 2.23, "C9–C11": 1.43, "Ru1–C13": 2.23, "C11–C13": 1.44, "Ru1–C15": 2.3, "C13–C15": 1.42, "Ru1–C17": 2.36, "C9–C17": 1.43, "C15–C17": 1.43, "Ru1–C19": 2.01, "C19–O20": 1.23, "Ru1–C21": 2.03, "C21–O22": 1.23}, "bader_charge_e": -0.78, "bader_charges_e": {"Ru1": 0.67, "C2": -0.11, "C5": -0.17, "C9": -0.09, "C11": -0.1, "C13": -0.09, "C15": -0.09, "C17": -0.1, "C19": 0.57, "O20": -1.13, "C21": 0.53, "O22": -1.09}, "work_function_eV": {"the_layer_alone": 5.53, "with_it": 4.46}, "wavenumbers_cm-1": "46i 60 68 80 87 109 132 148 174 223 253 280 284 291 303 321 333 351 356 408 416 442 469 479 510 561 577 599 624 710 786 808 814 825 838 893 907 927 992 998 1005 1039 1044 1048 1084 1106 1227 1244 1284 1336 1345 1355 1394 1404 1411 1494 1516 2862 2950 2997 3040 3136 3138 3147 3151 3158", "to_the_nearest_spectators_Å": ["H18–H(l) 2.22", "H6–H(l) 2.38", "H18–H(l) 2.41"], "structure_Å": "Ru1 0.00 0.00 1.96; C2 2.17 -0.44 2.54; H3 1.97 -1.28 3.22; H4 2.40 0.47 3.10; C5 3.35 -0.87 1.71; H6 3.29 -1.93 1.43; H7 2.95 -0.17 0.01; H8 4.27 -0.70 2.32; C9 -1.29 1.63 2.99; H10 -1.52 2.59 2.52; C11 -0.12 1.32 3.75; H12 0.69 2.00 3.98; C13 -0.23 -0.05 4.18; H14 0.48 -0.58 4.80; C15 -1.44 -0.57 3.66; H16 -1.80 -1.59 3.79; C17 -2.10 0.46 2.92; H18 -3.08 0.38 2.45; C19 1.12 1.31 0.92; O20 1.96 2.08 1.37; C21 0.04 -1.96 1.45; O22 0.44 -3.02 1.95; Ru(s) 0.27 0.78 -0.77; Ru(s) -1.01 -1.47 -0.14; Ru(s) 4.70 0.08 0.08; Ru(s) 2.81 0.62 -1.67; Ru(s) 3.49 2.60 0.00; Ru(s) 0.32 -3.85 -0.12; H(l) -3.44 1.87 0.84; H(l) 4.40 -3.14 -0.29; H(l) -3.56 -0.15 0.15"}}, "notes": ["Ru(C2H5)Cp(CO)2* is bound differently on the clean face (Ru to 4 Ru; C to 1 Ru (×4); O to 1 Ru (×2); C to 3 Ru), so the two faces' values are of unlike states.", "In RPBE the reactant lies above the free molecule at this structure, so barriers and rates from that state mean little there."], "run_times": ["a search for a fragment's layers with the learned potential PET-MAD (140 atoms): 1,670 s on 16 vCPUs (AMD EPYC).", "anneals by molecular dynamics, and relaxations with a learned potential, and not DFT (120 atoms): 63 s on one shared H100.", "relaxations with a learned potential, and not DFT (120 atoms): 1 s on one shared H100.", "rev-vdW-DF2 relaxation of a slab in our DFT code, 4 runs (120 atoms): 158 to 213 s each on 16 vCPUs (AMD EPYC).", "rev-vdW-DF2 single point on a slab in our DFT code, with a search for lower electronic states, 4 runs (120 to 142 atoms): 68 to 912 s each on 16 vCPUs (AMD EPYC, Intel Xeon).", "a search for a fragment's poses with the learned potential PET-MAD (122 atoms): 2,779 s on 16 vCPUs (AMD EPYC).", "a search for a step's saddles with the learned potential PET-MAD, 2 runs (122 to 142 atoms): 2,142 to 3,020 s each on 16 vCPUs (Intel Xeon).", "a search for a fragment's poses among spectators with the learned potential PET-MAD (142 atoms): 1,395 s on 16 vCPUs (Intel Xeon).", "rev-vdW-DF2 search for a saddle and its ends in our DFT code, with the learned potential PET-MAD choosing the steps (142 atoms): 1,696 s on 16 vCPUs (Intel Xeon).", "r²SCAN+rVV10 single point on a slab in our DFT code, with a search for lower electronic states, 2 runs (120 to 142 atoms): 395 to 417 s each on 16 vCPUs (AMD EPYC, Intel Xeon).", "optB88-vdW single point on a slab in our DFT code, with a search for lower electronic states, 2 runs (120 to 142 atoms): 85 to 127 s each on 16 vCPUs (AMD EPYC, Intel Xeon).", "RPBE single point on a slab in our DFT code, with a search for lower electronic states, 2 runs (120 to 142 atoms): 63 to 72 s each on 16 vCPUs (AMD EPYC).", "rev-vdW-DF2 force constants of an adsorbate by finite differences in our DFT code, 4 runs (142 atoms): 1,495 to 4,066 s each on 16 vCPUs (AMD EPYC, Intel Xeon)."]}